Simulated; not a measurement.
{"formula": "Zn4(P2S6)3", "space_group": "C2/m", "property": "point defect", "of": {"defect": "interstitial H"}, "method": {"name": "HSE06 supercell at one k-point, with the atoms held where r²SCAN+rVV10 left them after a search in PBEsol, and corrected for its size", "program": "VASP 6.6.1, with our DFT code for the band gap and the permittivities, and pydefect 0.10.1 for the correction", "known_error": "This sort of defect wasn't checked systematically, but donors' levels deeper than 0.1 eV were 0.3 eV from measured ones on average, and anion vacancies' 0.5 eV."}, "notes": ["Charges from +1 to −1 were calculated, in a supercell of 56 atoms whose images lie 10.6 Å apart. There, at one mean-value k-point, away from Γ, VASP relaxed 13 defect structures with PBEsol, and then, with r²SCAN+rVV10, the best at each charge that the defect held. A relaxation stops, often at its first step in the second functional, once it is predicted to gain under 4 meV more in the first or 8 meV in the second, and that gain is counted. One that runs out of steps may have up to 50 meV left. The size correction (after Kumagai and Oba) uses a static permittivity of 4.8 to 7.5 by axis.", "Only its likeliest places were calculated, so a lower one may have been missed. Only the nearest neighbours are listed, so longer bonds may be left out.", "The remaining notes are on the crystal's structure and ground state.", "The gap in r²SCAN+rVV10 is typically 20 to 30% too narrow, by our tests."], "caution": "Some of these results are doubtful; see the notes after them.", "values": {"host_band_gap_eV": 2.77, "stable_charges": [1, -1], "transition_levels": [{"charges": "+1/-1", "above_valence_band_eV": 1.7, "below_conduction_band_eV": 1.07}]}, "structure": {"cell": {"a": 18.169, "b": 10.608, "c": 6.531, "beta": 95.74}, "sites": [["Zn", "8j", 0.1255, 0.1738, 0.1751], ["P", "4i", 0.0241, 0, 0.8495], ["P", "4i", 0.2805, 0, 0.1228], ["P", "4i", 0.3751, 0, 0.7923], ["S", "4i", 0.0733, 0, 0.3441], ["S", "4i", 0.2583, 0, 0.7954], ["S", "4i", 0.3966, 0, 0.119], ["S", "8j", 0.0804, 0.1621, 0.829], ["S", "8j", 0.0842, 0.3498, 0.3419], ["S", "8j", 0.2474, 0.3383, 0.7469]], "relaxed_in": "r²SCAN+rVV10", "starting_structure": "a measured one from the Crystallography Open Database"}, "ground_state": {"method": "r²SCAN+rVV10", "program": "our DFT code", "energy_above_hull_meV_per_atom": 0, "magnetic_order": "none"}, "notes_on_the_results": {"notes": ["VASP then ran HSE06 on three of the defect's structures and on the perfect cell, with the atoms held. Those are the states that were stable in r²SCAN or might become so, and the hybrid hasn't tested any other charge. The valence-band top is the perfect cell's highest level, moved by r²SCAN's step from its k-point to the true top, and the gap of 2.8 eV is HSE06's by our DFT code.", "As the Fermi level rises through the gap, the defect's charge goes from +1 to −1. (+1/−1) lies 1.70 eV above the valence-band top and 1.07 eV below the conduction-band bottom. It takes more than one electron at once (negative U), and there the charge 0 lies 0.22 eV higher.", "Counting from the valence-band top, the study from r²SCAN+rVV10's energies, in the same gap, has (+1/−1) at 1.60 eV.", "At a charge of +1, it has 1 S at 1.35 Å. At a charge of −1, it has 1 S at 1.40 Å, and one S atom has moved 0.7 Å towards it.", "HSE06 often makes so wide a gap too narrow, by a few tenths of an eV or, in the widest, by over 2 eV, so levels may lie further from one edge or both than is given, and one just inside the true gap may be missed."]}, "run_times": {"this_property": ["Our DFT code, r²SCAN single point (28 atoms, 24 k-points): 19 s on 4 vCPUs (AMD EPYC).", "Our DFT code, r²SCAN single point (28 atoms, 64 k-points): 10 s on 16 vCPUs (AMD EPYC).", "Our DFT code, r²SCAN single point with band energies, 4 runs (28 atoms): from 8 s (24 k-points, bands at 11 k-points) to 14 s (24 k-points, bands at 47 k-points) on 16 vCPUs (AMD EPYC), summing to 44 s.", "Our DFT code, HSE06 single point with band energies (28 atoms, 30 k-points, bands at 2 k-points): 5.5 min on 32 vCPUs (AMD EPYC).", "Our DFT code, r²SCAN DFPT Γ-point phonons, permittivity and Born charges with their ground state (28 atoms, 30 k-points, further k-points of its own for the field's response): 2.6 min on 16 vCPUs (AMD EPYC).", "pydefect, finite-size charge corrections, 15 runs: 2 to 3 s each on 4 vCPUs (Intel Xeon), summing to 38 s.", "Its runs, timed or not, include those on the perfect crystal, and the semilocal search for the defect's structures."]}}